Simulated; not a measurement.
{"material": "amorphous SiO₂/largely crystalline HfO₂ with an oxide layer of 50% Dy and 50% Gd, at 3.6×10¹⁴ cations/cm²", "family": "thinner and thicker dipole layers between amorphous silica and largely crystalline hafnia", "design": {"dopant": "Dy", "codopant": "Gd", "share": 50, "cations": 4}, "added_cations_1e14_per_cm2": {"Dy": 1.81, "Gd": 1.81}, "method": "Learned potentials made this structure. NEP89 quenched the two films, and PET-MAD relaxed them, and then, with every mass set to 25 u, melted the middle of the stack at 5000 K, held it at 3200 K for 4.5 ps, cooled it to 1400 K in 9 ps and then to 100 K, and relaxed it. r²SCAN in VASP at 420 eV (PAW, Γ point, dipole correction) then relaxed it for up to 12 steps, towards 0.12 eV/Å. Atoms tagged 0 stayed where the potentials put them, and those tagged 2 moved as one body. A threshold shift is the vacuum step of a blank, which is the same stack with a layer of HfO₂, less this stack's. The learned potential is poor for open 4f shells, so it melted Y in place of Dy, and only the DFT relaxation tells the two apart. There Dy is trivalent, with its 4f electrons held in the core, so their levels are left out of the gap. The learned potential is poor for open 4f shells, so it melted Y in place of Gd, and only the DFT relaxation tells the two apart. There Gd is trivalent, with its 4f electrons held in the core, so their levels are left out of the gap. Our DFT code has no PAW file of Eu, Gd or Yb with 4f in the core, so VASP calculated these cells. The undoped ones are our DFT code's. The blank's layer has as many cations as this one. What HSE06 adds to the blank is taken from a blank with eight. No cell was tested for whether bonds still join the silica to the hafnia.", "check_against_measurements": "At this dose the method failed its check. With La, Al and Y, mean shifts from the blank were 0.165 V off, where predicting no shift gives 0.166, though the three came out in the measured order. From the stack with no layer, which wasn't the check's zero, they were 0.05 V off. The measured values were interpolated or scaled from other doses, and the other elements and quantities are unchecked at this one. Measured with Dy alone, in other stacks: about −0.25 V from a 1 nm cap, of which an unknown share reached the interface (Van Elshocht et al., Journal of Vacuum Science and Technology B 27, 209, 2009). Measured with Gd alone, in other stacks: about −0.35 V from a cap of unknown dose, though +0.11 V without the gate's silicon overlayer (Caraveo-Frescas et al., Applied Physics Letters, 2012).", "limits": "There is no silicon channel, gate metal or fixed charge, and the layer was put at the interface by hand. The potentials have no explicit long-range electrostatics. PET-MAD's energies favour large dipoles more than r²SCAN's do, so it probably exaggerates differences between layers. The slab's free faces can set its gap. The melt's height is fixed by an assumed volume for each oxide, which the added thickness mostly repeats.", "note": "This is one small glass. Its step scatters from glass to glass by 0.6 to 1.2 V, depending on the layer, so only the mean of many is a prediction. A state's shares are of its weight inside VASP's PAW spheres, and another division would give other shares.", "caution": "Some of these results are doubtful; see the notes after them.", "zero_of_the_shifts": "The blank only adds HfO₂ to HfO₂, which should shift nothing, yet its vacuum step lies 0.21 ± 0.05 V from that of the stack with no layer, for an unknown cause. So the zero of these shifts is unsure by about that much, and those from the blank were mostly more negative than the measured ones.", "threshold_shift_of_all_cells_V": {"mean": -0.305, "standard_error": 0.072, "cells": 127, "mean_from_the_stack_with_no_layer": -0.09}, "r2SCAN": {"vacuum_step_hafnia_less_silica_eV": -0.639, "slab_gap_eV": 4.285, "highest_filled_state_shares": {"Si": 0.0, "O": 0.93, "Hf": 0.07, "Gd": 0.0, "Dy": 0.0}, "lowest_empty_state_shares": {"Si": 0.24, "O": 0.46, "Hf": 0.14, "Gd": 0.03, "Dy": 0.12}, "threshold_shift_V": -0.695, "largest_force_left_eV_per_angstrom": 0.107, "dopants": {"Dy": {"effective_coordination_number": 3.96, "oxygen_bond_angstrom": 2.176, "share_of_its_oxygens_on_Si": 0.88, "share_of_its_oxygens_on_Hf": 0.12}, "Gd": {"effective_coordination_number": 6.02, "oxygen_bond_angstrom": 2.359, "share_of_its_oxygens_on_Si": 0.55, "share_of_its_oxygens_on_Hf": 0.82}}, "Si_O_Si_bridges": 39, "oxygens_on_one_Si": 19, "O_O_bonds": 0}, "structure_from_the_learned_potentials": {"cell_angstrom": [10.5, 10.5, 28.0], "elements": "Si O O Si Si O O O O Si O O O Si O Si O Si O O O O Si O Si Si Si Si O O Si O O O Si Si Si Si O O O O Si O O O Si O O O O O O O O Si O O O O O O O O O Si O Si O Si O Si O O O Hf O O Hf O Hf Hf Hf O O Hf Hf O Hf O O O Hf O Hf O O O O O Hf Hf O O Hf O Hf O O O O O O Hf Hf O O Hf O O O O O Hf O Hf O O O Hf O Hf O O O Hf Hf O O Hf O O O O O O Gd O O Dy Gd O Dy O", "tags": "0111101011101010110111000111001100110100100001010011111111011110001000012122112121212112222112111121222122111121111221221211222222122112121121211111111111", "positions_angstrom": [[6.169, 8.598, 8.503], [8.954, 1.73, 15.081], [9.679, 3.122, 9.806], [9.147, 1.194, 13.552], [7.653, 3.65, 12.698], [3.147, 6.063, 6.744], [4.317, 4.82, 13.979], [7.966, 6.501, 6.0], [5.398, 8.095, 9.862], [7.47, 7.421, 15.78], [4.175, 6.135, 16.27], [3.481, 0.656, 8.163], [7.472, 3.922, 14.254], [1.668, 5.991, 7.434], [5.288, 9.01, 12.367], [1.436, 3.488, 6.134], [1.975, 10.002, 12.853], [1.78, 1.071, 12.936], [7.749, 8.847, 8.694], [1.818, 6.031, 18.209], [5.327, 0.987, 10.194], [3.075, 8.097, 11.306], [9.06, 3.06, 6.48], [9.16, 4.525, 7.125], [2.323, 1.757, 8.351], [10.116, 4.267, 10.881], [4.82, 4.872, 12.417], [0.046, 6.974, 9.353], [2.502, 4.258, 5.121], [5.231, 5.897, 5.344], [8.756, 9.377, 9.838], [8.946, 4.369, 12.021], [0.892, 1.212, 8.873], [1.892, 6.64, 8.914], [4.708, 7.905, 11.34], [2.118, 4.453, 17.829], [6.396, 6.218, 6.488], [2.162, 8.364, 12.647], [6.425, 4.864, 7.425], [9.197, 1.808, 7.514], [6.134, 7.355, 14.908], [5.918, 7.503, 7.343], [6.14, 3.351, 6.848], [2.119, 2.193, 6.799], [5.834, 2.175, 7.917], [2.758, 2.948, 9.385], [3.899, 4.96, 5.771], [3.005, 7.713, 13.864], [10.445, 3.09, 5.54], [4.702, 3.563, 6.099], [0.671, 7.805, 12.562], [2.427, 1.717, 11.621], [10.242, 5.818, 10.434], [1.093, 3.879, 11.395], [5.035, 6.377, 11.875], [2.517, 3.197, 10.967], [3.685, 4.114, 11.551], [9.101, 0.472, 9.724], [7.493, 2.953, 5.965], [7.391, 8.641, 16.998], [8.008, 9.224, 11.262], [10.174, 8.479, 9.873], [0.67, 1.054, 16.802], [9.209, 6.753, 8.331], [0.376, 6.528, 6.513], [5.028, 0.92, 8.582], [8.068, 2.0, 12.547], [9.854, 1.72, 8.996], [5.696, 10.062, 8.082], [9.309, 6.097, 6.883], [1.32, 4.409, 7.494], [4.059, 4.615, 15.604], [7.466, 10.039, 21.061], [8.854, 10.152, 13.585], [2.212, 2.304, 22.826], [5.716, 3.675, 21.351], [9.853, 4.549, 15.539], [9.173, 8.661, 19.236], [3.968, 6.258, 22.454], [2.816, 9.812, 15.555], [2.216, 3.674, 21.353], [6.847, 2.49, 15.455], [9.215, 8.925, 21.354], [7.663, 6.19, 16.835], [5.719, 5.113, 22.877], [7.436, 2.112, 18.767], [4.038, 6.619, 18.492], [7.464, 7.513, 20.87], [0.468, 6.26, 22.454], [0.463, 7.512, 20.869], [9.216, 7.555, 22.827], [4.061, 8.444, 17.422], [4.275, 8.055, 15.313], [5.718, 10.363, 22.876], [7.523, 7.351, 18.759], [4.968, 3.264, 15.917], [0.593, 3.698, 17.52], [9.174, 0.924, 18.588], [2.213, 7.553, 22.829], [9.152, 3.42, 19.188], [2.215, 8.924, 21.355], [7.468, 6.26, 22.453], [3.961, 7.512, 20.87], [5.73, 1.394, 14.041], [0.466, 1.011, 22.451], [0.466, 10.038, 21.063], [0.416, 2.007, 18.769], [4.005, 0.979, 17.185], [2.122, 8.648, 19.176], [6.218, 4.043, 12.056], [0.462, 2.262, 20.867], [5.79, 3.385, 19.28], [3.794, 4.499, 18.094], [9.079, 4.698, 17.305], [0.379, 7.594, 18.769], [9.216, 10.363, 22.877], [3.959, 2.262, 20.868], [4.082, 0.856, 15.191], [0.468, 4.789, 21.064], [2.217, 10.362, 22.878], [2.134, 3.412, 19.228], [5.713, 2.305, 22.822], [5.842, 6.24, 18.872], [5.706, 9.974, 17.629], [2.219, 5.112, 22.879], [3.966, 1.011, 22.452], [9.213, 2.305, 22.823], [3.966, 4.788, 21.064], [5.714, 7.554, 22.825], [9.216, 3.676, 21.351], [9.39, 6.192, 18.652], [7.467, 1.011, 22.45], [3.965, 10.038, 21.064], [2.149, 0.92, 18.931], [0.448, 8.88, 17.186], [5.715, 8.926, 21.353], [4.12, 2.383, 18.82], [7.461, 2.264, 20.867], [5.673, 0.949, 19.021], [2.159, 9.975, 17.509], [9.217, 5.113, 22.877], [6.065, 8.82, 19.215], [7.467, 4.79, 21.061], [7.096, 0.886, 16.896], [2.484, 1.777, 14.227], [5.333, 9.792, 15.548], [9.223, 10.284, 16.731], [8.778, 7.726, 14.928], [0.205, 1.589, 13.177], [9.15, 8.135, 12.884], [0.648, 2.909, 15.37], [2.488, 4.171, 16.065], [6.306, 0.3, 11.947], [7.567, 3.382, 17.142]]}, "structure_after_r2SCAN": {"cell_angstrom": [10.5, 10.5, 28.0], "elements": "Si O O Si Si O O O O Si O O O Si O Si O Si O O O O Si O Si Si Si Si O O Si O O O Si Si Si Si O O O O Si O O O Si O O O O O O O O Si O O O O O O O O O Si O Si O Si O Si O O O Hf O O Hf O Hf Hf Hf O O Hf Hf O Hf O O O Hf O Hf O O O O O Hf Hf O O Hf O Hf O O O O O O Hf Hf O O Hf O O O O O Hf O Hf O O O Hf O Hf O O O Hf Hf O O Hf O O O O O O Gd O O Dy Gd O Dy O", "tags": "0111101011101010110111000111001100110100100001010011111111011110001000012122112121212112222112111121222122111121111221221211222222122112121121211111111111", "positions_angstrom": [[6.169, 8.598, 8.503], [9.273, 1.596, 14.944], [9.756, 3.121, 9.802], [9.476, 1.071, 13.416], [7.899, 3.508, 12.659], [3.147, 6.063, 6.744], [4.639, 4.617, 13.906], [7.966, 6.501, 6.0], [5.508, 8.047, 9.876], [7.82, 7.253, 15.666], [4.536, 5.986, 16.136], [3.481, 0.656, 8.163], [7.717, 3.773, 14.21], [1.668, 5.991, 7.434], [5.387, 8.926, 12.385], [1.436, 3.488, 6.134], [2.215, 9.848, 12.68], [2.074, 0.921, 12.792], [7.749, 8.847, 8.694], [2.191, 5.819, 18.095], [5.359, 0.967, 10.186], [3.25, 7.872, 11.253], [9.06, 3.06, 6.48], [9.16, 4.525, 7.125], [2.323, 1.757, 8.351], [10.285, 4.239, 10.869], [5.091, 4.74, 12.343], [0.073, 6.962, 9.344], [2.502, 4.258, 5.121], [5.231, 5.897, 5.344], [8.772, 9.365, 9.83], [9.19, 4.287, 12.065], [0.892, 1.212, 8.873], [1.892, 6.64, 8.914], [4.874, 7.779, 11.355], [2.508, 4.243, 17.713], [6.396, 6.218, 6.488], [2.361, 8.188, 12.595], [6.425, 4.864, 7.425], [9.197, 1.808, 7.514], [6.5, 7.183, 14.766], [5.918, 7.503, 7.343], [6.14, 3.351, 6.848], [2.119, 2.193, 6.799], [5.834, 2.175, 7.917], [2.843, 2.973, 9.302], [3.899, 4.96, 5.771], [3.232, 7.543, 13.8], [10.445, 3.09, 5.54], [4.702, 3.563, 6.099], [0.869, 7.638, 12.502], [2.657, 1.66, 11.492], [10.3, 5.789, 10.412], [1.287, 3.864, 11.318], [5.317, 6.269, 11.858], [2.708, 3.17, 10.904], [3.916, 4.049, 11.464], [9.102, 0.465, 9.713], [7.493, 2.953, 5.965], [7.712, 8.442, 16.885], [8.072, 9.192, 11.276], [10.191, 8.464, 9.875], [1.065, 0.877, 16.63], [9.209, 6.753, 8.331], [0.376, 6.528, 6.513], [5.028, 0.92, 8.582], [8.345, 1.864, 12.458], [9.854, 1.72, 8.996], [5.696, 10.062, 8.082], [9.309, 6.097, 6.883], [1.32, 4.409, 7.494], [4.436, 4.439, 15.539], [7.891, 9.786, 20.89], [9.345, 10.008, 13.487], [2.637, 2.05, 22.656], [6.142, 3.422, 21.18], [10.206, 4.399, 15.432], [9.58, 8.431, 19.079], [4.393, 6.005, 22.283], [3.187, 9.622, 15.407], [2.641, 3.42, 21.182], [7.2, 2.29, 15.384], [9.64, 8.672, 21.183], [8.068, 6.008, 16.688], [6.144, 4.86, 22.706], [7.868, 1.868, 18.614], [4.412, 6.455, 18.374], [7.89, 7.26, 20.699], [0.893, 6.007, 22.283], [0.888, 7.259, 20.698], [9.641, 7.301, 22.656], [4.44, 8.276, 17.265], [4.619, 7.894, 15.152], [6.143, 10.11, 22.706], [7.907, 7.148, 18.615], [5.327, 3.07, 15.863], [0.964, 3.511, 17.417], [9.573, 0.697, 18.383], [2.638, 7.3, 22.658], [9.552, 3.174, 19.046], [2.64, 8.671, 21.184], [7.893, 6.006, 22.282], [4.386, 7.259, 20.7], [6.039, 1.24, 13.946], [0.891, 0.757, 22.28], [0.891, 9.784, 20.892], [0.811, 1.76, 18.593], [4.355, 0.773, 17.083], [2.565, 8.358, 19.023], [6.48, 3.899, 11.975], [0.887, 2.008, 20.696], [6.22, 3.175, 19.114], [4.19, 4.354, 17.981], [9.453, 4.497, 17.19], [0.775, 7.361, 18.624], [9.641, 10.11, 22.706], [4.384, 2.008, 20.697], [4.413, 0.677, 15.096], [0.893, 4.536, 20.893], [2.642, 10.109, 22.707], [2.576, 3.125, 19.042], [6.138, 2.051, 22.652], [6.224, 6.064, 18.688], [6.084, 9.766, 17.489], [2.644, 4.858, 22.708], [4.392, 0.757, 22.281], [9.638, 2.051, 22.652], [4.391, 4.535, 20.893], [6.139, 7.301, 22.654], [9.641, 3.422, 21.18], [9.782, 5.985, 18.511], [7.892, 0.758, 22.279], [4.39, 9.784, 20.893], [2.454, 0.606, 18.81], [0.875, 8.658, 17.058], [6.14, 8.672, 21.182], [4.578, 2.196, 18.664], [7.887, 2.011, 20.696], [6.083, 0.746, 18.866], [2.577, 9.717, 17.393], [9.642, 4.86, 22.706], [6.446, 8.611, 19.075], [7.892, 4.537, 20.89], [7.463, 0.678, 16.748], [2.842, 1.561, 14.081], [5.681, 9.621, 15.416], [9.634, 10.035, 16.481], [9.128, 7.689, 14.859], [0.521, 1.5, 13.029], [9.36, 8.005, 12.779], [1.022, 2.746, 15.229], [2.872, 3.974, 15.981], [6.405, 0.226, 11.887], [7.958, 3.171, 17.024]]}, "notes_on_the_results": {"known_limit": "Where our DFT code holds a lanthanide's 4f shell in the core, it uses pslibrary's PAW files with an added f projector. That projector was set by agreement with VASP, so a repeat in VASP isn't wholly independent. "}, "run_times": ["melt and quench of 2 cells with the learned potential PET-MAD, 64 runs (154 atoms): 1,922 to 4,210 s each on 4 vCPUs (AMD EPYC, Intel Xeon).", "r²SCAN relaxation in VASP, 128 runs (154 atoms): 624 to 10,352 s each on 16 vCPUs (AMD EPYC, Intel Xeon).", "HSE06 single point in VASP, 4 runs (154 atoms): 999 to 1,909 s each on 16 vCPUs (AMD EPYC, Intel Xeon)."]}